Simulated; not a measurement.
{"property": "adsorption energy", "adsorbate": "SiMe4", "adsorbate_name": "tetramethylsilane", "adsorbate_formula": "C4H12Si", "surface": "Ir(111), with a quarter layer of O in fcc hollows (2×2)", "series": ["Adsorption of trimethylsilyl compounds, Me3SiX, on Ir(111), with a quarter layer of O in fcc hollows (2×2), changing the group X", "Adsorption of the methylchlorosilanes on Ir(111), with a quarter layer of O in fcc hollows (2×2), changing the number of Cl", "Adsorption of the methylsilanes on Ir(111), with a quarter layer of O in fcc hollows (2×2), changing the number of methyl groups", "Adsorption of the compounds SiX4 on Ir(111), with a quarter layer of O in fcc hollows (2×2), changing the ligands", "Adsorption of SiMe4 on metals with adsorbed O, changing the metal, with its usual cover of O"], "definition": "The energy of the slab with one adsorbate, less those of the relaxed clean slab and the free adsorbate, so that a negative one means binding. It has no zero-point, thermal or spin–orbit term.", "method": "Plane-wave PAW DFT, with a dipole correction and Gaussian smearing of 0.2 eV, extrapolated to none. r²SCAN+rVV10 relaxed the slabs at a cutoff of 570 eV with a shifted 2×2 mesh, and their energies are single points with a shifted 3×3 mesh. rev-vdW-DF2 and vdW-DF2 each relaxed the lowest structure and its references again, with no search of its own (so a looser form may be lower in it) and with the slab scaled to its own lattice, at 510 eV (570 for vdW-DF2). The free adsorbate is in a box, at Γ with 0.01 eV of smearing, relaxed from a conformer that the learned potential OrbMol chose. The DFT code's cutoffs are the middle of a smooth edge, and its single points have its search for lower electronic states. The slab's runs have no spin.", "slab": "The slab was cut from the bulk crystal, with 4 atomic layers. The lowest 2 are held at the bulk's places. Its cell has 64 Ir and 4 O, and one adsorbate on one side, which is 0.98 per nm².", "search": "The learned potential PET-MAD with D3 and another learned potential proposed poses from 240 starts and 48 further moves. DFT took a few steps in 10 trials, and went on to relax 4. The search was for the whole molecule, and didn't look for its reactions, whose products may lie much lower. Starts were put in contact, so a barrier may lie between the gas and a structure here.", "known_errors": "This sort of face wasn't checked against measurements. On others r²SCAN+rVV10 mostly bound small adsorbates too strongly, with mean errors of 23% for atoms, radicals and CO on bare metals, 31% for other molecules there and 41% on bare conducting compounds. Against the RPA on its own structures, on Cu, Ru, Mo and TiN, r²SCAN+rVV10 bound molecules more strongly by 0.42 eV on average (44%, in 38 cases), and atoms and radicals by 0.45 eV (12%, in 17). rev-vdW-DF2 did so by 21% and 13%. In 70 random cases, two searches that were at least as thorough as this one differed by over 0.05 eV in five (by up to 1.2 eV, or about 50%), and in a sixth only one of them found a minimum with the molecule whole. So a lower structure is missed in a few per cent or more. In 25 cases, 1.3 to 2 times the area moved the energy by 0.02 eV on average (1%), and 0.19 at most. On ten metallic faces two more held layers moved CO's and O's energies by 0.06 eV on average (2%), and by 0.13 at most. ", "adsorption_energy_eV": {"r²SCAN+rVV10": -0.76, "rev-vdW-DF2": -0.57, "vdW-DF2": -0.46}, "agreement": "The 3 functionals agree on the sign. They span 0.30 eV, or 39% of r²SCAN+rVV10's value.", "log10_of_the_desorption_rate_per_s": {"about": "Only an estimate, which takes the binding energy for the barrier. Its prefactor of 1e16 per second is assumed, and could be off by two or three powers of ten. Each 0.1 eV of error in the energy is about another, and r²SCAN+rVV10 mostly binds too strongly, so the true rate is probably higher, and may lie outside the range. A reaction may come first.", "150 °C": {"r²SCAN+rVV10": 7, "range_over_the_functionals": [7, 11]}, "300 °C": {"r²SCAN+rVV10": 9, "range_over_the_functionals": [9, 12]}}, "in_r²SCAN+rVV10": {"geometry": {"about": "A bond here is a distance within 0.4 Å of the sum of two covalent radii, or 0.3 Å with H.", "binding": "1 of its H is bonded to 1 Ir of the surface.", "bonds_to_the_surface": {"adsorbate H (which had bonds to 1 C) to surface Ir": {"ang": [1.95], "bond_index_ICOBI": [0.08]}}, "height_of_its_lowest_C_over_the_outermost_O_ang": 1.43, "its_most_changed_bonds_free_and_adsorbed_ang": {"C–H": [[1.092, 1.133], [1.092, 1.088], [1.093, 1.089], [1.092, 1.093]], "Si–C": [[1.872, 1.905], [1.873, 1.865], [1.873, 1.865], [1.873, 1.87]]}, "largest_move_in_the_slab_but_for_H_ang": {"Ir": 0.06}, "shortest_distance_to_its_periodic_images_ang": 5.97}, "parts_of_the_energy_eV": {"straining_the_slab": 0.05, "straining_the_adsorbate": 0.16, "between_its_periodic_images_without_the_slab": 0.0, "joining_the_two_in_those_shapes": -0.97}, "rVV10's_term_within_the_whole_eV": -0.49, "bader_charges_e": {"net_on_the_adsorbate's_atoms": 0.16, "at_its_closest_bonds_before_and_after": {"adsorbate H (which had bonds to 1 C)": [0.0, -0.02], "surface Ir": [-0.06, 0.0]}}, "dipole_of_the_free_adsorbate_debye": 0.0, "work_function_clean_and_covered_eV": [5.76, 4.94], "d_band_centre_of_the_clean_site_from_the_fermi_level_eV": {"Ir": -2.27}, "structure": {"about": "In Å, from the slab's nearest atom, with z along the outward normal.", "cell_ang": [[10.844, 0.0, 0.0], [-5.422, 9.391, 0.0], [0.0, 0.0, 29.0]], "adsorbate": ["Si -0.94 0.43 4.15", "C 0.12 -0.08 2.65", "H 0.22 -1.16 2.60", "H 1.09 0.41 2.66", "H -0.55 0.33 1.83", "C -0.01 -0.16 5.66", "H 0.98 0.31 5.72", "H -0.56 0.09 6.57", "H 0.13 -1.24 5.64", "C -1.11 2.29 4.14", "H -1.62 2.64 5.04", "H -1.68 2.63 3.28", "H -0.13 2.78 4.11", "C -2.59 -0.42 4.01", "H -2.47 -1.51 3.90", "H -3.15 -0.06 3.15", "H -3.20 -0.25 4.90"], "nearest_atoms_of_the_slab": ["Ir 0.00 0.00 0.00", "O -0.01 -3.12 1.21", "O 2.70 1.57 1.22", "O -2.71 1.57 1.21", "Ir -1.30 2.40 0.00", "Ir -2.73 -0.07 0.00", "Ir 1.42 -2.32 0.00", "Ir 2.72 -0.06 0.00", "Ir -1.43 -2.32 0.00", "Ir 1.29 2.40 0.00"]}}, "as_the_other_functionals_relaxed_it": {"rev-vdW-DF2": {"lattice_longer_by_percent": 0.6, "bond_from_its_H_to_Ir_ang": 2.01}, "vdW-DF2": {"lattice_longer_by_percent": 4.0, "binding": "Its H is near enough to the surface's Ir for a long or partial bond.", "distance_from_its_H_to_Ir_ang": 2.37}}, "orbital_levels_from_the_vacuum_eV": {"about": "An empty level within 1.2 eV of the vacuum is left out.", "r²SCAN+rVV10": {"free_adsorbate": {"highest_filled": -7.26}}}, "runs_below": "They are those on the slab with its adsorbate, and any that ran out of memory. The references' had like inputs, and are left out with their warnings. The first steps were stopped after six on purpose, which the DFT code can call a failure.", "run_times": ["relaxations with a learned potential, and not DFT (85 atoms): 24 s on one shared H100.", "search for poses with the learned potential PET-MAD-S 1.6.0 and D3 (85 atoms): 1,334 s on 16 vCPUs (AMD EPYC).", "r²SCAN+rVV10 first steps from several poses in the DFT code, 3 runs (85 atoms): 923 to 4,462 s each on 8 vCPUs (AMD EPYC, Intel Xeon).", "r²SCAN+rVV10 relaxation, 3 runs (85 atoms): 982 to 1,188 s each on 8 vCPUs (AMD EPYC, Intel Xeon).", "r²SCAN+rVV10 single point, 2 runs (85 atoms): 348 to 1,480 s each on 8 vCPUs (AMD EPYC, Intel Xeon).", "rev-vdW-DF2 relaxation (85 atoms): 738 s on 8 vCPUs (Intel Xeon).", "rev-vdW-DF2 single point (85 atoms): 154 s on 8 vCPUs (Intel Xeon).", "vdW-DF2 relaxation (85 atoms): 949 s on 8 vCPUs (Intel Xeon).", "vdW-DF2 single point (85 atoms): 180 s on 16 vCPUs (Intel Xeon)."]}